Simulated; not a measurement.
{"formula": "ScZrN", "space_group": "P-6m2", "property": "relaxed structure and formation energy", "method": {"name": "r²SCAN", "program": "dft", "known_error": "On compounds other than oxides and halides in our tests, it missed measured formation enthalpies by 0.06 eV per atom and volumes by 1.6% on average. Its competing phases and elements may have used any of our builds. Put on one zero, their energies agreed within 0.13 meV per atom in nine of ten, but about one magnetic run in fifty ended in another state."}, "notes": ["A learned potential took the relaxation's first steps, and DFT finished it. No distortion of lower symmetry was looked for, except any that an order of spins or orbitals brings, so the crystal may be unstable against one.", "The hull is built from a list of measured and predicted phases of these elements, in the same method. Most of those were relaxed by a learned potential and then loosely by DFT, which in a few left the potential's cell as it was.", "In our tests the cohesive energies of 22 transition metals missed by 0.4 eV per atom on average, and a compound carries its elements' errors in proportion.", "The states at the Fermi level are averaged over about 0.1 eV.", "A label such as Zr1 counts that element's sites, in the structure's order.", "The formation energy is relative to hcp Sc (ferromagnetic in r²SCAN, unlike the real metal; the moments lower that metal by about 40 meV per Sc atom), ω-Zr (lower in r²SCAN than its usual form) and N₂ molecules.", "Our list of phases has no other structure of this formula, so none was compared."], "structure": {"cell": {"a": 3.188, "c": 10.854}, "sites": [["Sc", "2g", 0, 0, 0.2371], ["Zr", "1c", "1/3", "2/3", 0], ["Zr", "1d", "1/3", "2/3", 0.5], ["N", "2i", "2/3", "1/3", 0.1308]], "relaxed_in": "r²SCAN", "before_relaxation": {"source": "a calculated one from the Alexandria database", "space_group": "P-6m2", "cell": {"a": 3.203, "c": 10.841}, "sites": [["Sc", "2g", 0, 0, 0.2388], ["Zr", "1c", "1/3", "2/3", 0], ["Zr", "1d", "1/3", "2/3", 0.5], ["N", "2i", "2/3", "1/3", 0.1314]]}}, "values": {"formation_energy_eV_per_atom": -1.375, "energy_above_hull_meV_per_atom": 86, "cohesive_energy_eV_per_atom": 6.21, "band_gap_eV": 0.0, "states_at_fermi_level_per_eV_per_atom": 0.31, "unenhanced_sommerfeld_coefficient_mJ_per_K2_per_mol_of_atoms": 0.72, "density_g_per_cm3": 5.22, "volume_Å3_per_atom": 15.92, "magnetic_order": "none", "dimensions_of_bonding": 3, "is_polar": false, "nearest_neighbours_Å": {"Sc–N": 2.17, "Zr–N": 2.32, "Zr–Zr": 3.19}, "neighbours": {"Sc": "3 N at 2.17 Å, 6 Zr (3 at 3.16 and 3 at 3.40 Å) and 6 Sc at 3.19 Å", "Zr1": "6 N at 2.32 Å, 6 Sc at 3.16 Å and 6 Zr at 3.19 Å [ZrN₆ trigonal prism]", "Zr2": "6 Zr at 3.19 Å and 6 Sc at 3.40 Å [anticuboctahedron]", "N": "3 Sc at 2.17 Å and 3 Zr at 2.32 Å [NSc₃Zr₃ octahedron, angles 87 to 94°]"}, "lowest_mixture_of_other_formulas": [{"formula": "Sc5ZrN6", "space_group": "C2/m", "share_of_atoms": 0.559, "formation_energy_eV_per_atom": -2.178, "structure_is_from": "Alexandria"}, {"formula": "ScZr8", "space_group": "P6/mmm", "share_of_atoms": 0.323, "formation_energy_eV_per_atom": -0.02, "structure_is_by_analogy": true}, {"formula": "Sc6N5", "space_group": "C2/m", "share_of_atoms": 0.118, "formation_energy_eV_per_atom": -2.002, "structure_is_from": "Alexandria"}], "energy_above_that_mixture_meV_per_atom": 86}, "notes_on_the_results": {"notes": ["Through its 3 N, Sc shares edges with 3 Zr, and corners with 6 Sc (Sc–N–Sc 94°) and 3 Zr. Through its 6 N, Zr1 shares edges with 6 Sc and 6 Zr, and corners with 6 Sc.", "No lower state came from starting with parallel or opposed spins."]}, "run_times": {"relaxation_and_ground_state": ["The learned potential PET-MAD, first guess at the structure, which DFT may not use (6 atoms): 12 s on 4 vCPUs (Intel Xeon).", "r²SCAN single point, 10 runs: from 7 s (6 atoms, 576 k-points, light settings) to 2.7 min (12 atoms, 288 k-points, spin-polarised, light settings) on 4 vCPUs, summing to 6.5 min.", "r²SCAN relaxation (6 atoms, 576 k-points, 5 steps): 10 s on 4 vCPUs (AMD EPYC 9R45).", "r²SCAN single point with band energies (6 atoms, 576 k-points, bands at 204 k-points): 15 s on 4 vCPUs (AMD EPYC 9R45).", "Together these used 29 vCPU-minutes."]}}